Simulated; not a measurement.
{"formula": "Rb2C2O4", "space_group": "P2_1/c", "property": "spin–orbit splittings at the band edges", "method": {"name": "r²SCAN with spin–orbit coupling", "program": "dft", "known_error": "In our tests on 11 semiconductors with no atom heavier than tellurium, r²SCAN's split-off energies were typically 5% under the measured ones (in Carrier and Wei, arXiv:cond-mat/0403409), while its gaps are usually too narrow, and its spin splittings have had only one test against measurement (Sakano et al., arXiv:1205.3005)."}, "notes": ["The bands, and so the gap, were made self-consistent with spin–orbit coupling, with no atom moved.", "The crystal has an inversion, which with time reversal keeps every level twofold, so no band's spins are split.", "Coordinates of k are in the reciprocal axes of the conventional cell.", "The remaining notes are on the crystal's structure and ground state.", "The gap in r²SCAN is typically 20 to 30% too narrow, by our tests."], "values": {"r²SCAN_gap_without_the_coupling_eV": 4.78, "r²SCAN_gap_with_the_coupling_eV": 4.78, "valence_top_at": "near k = (0.46, 0, −0.21)", "conduction_bottom_at": "Γ", "valence_spin_splitting_meV": 0, "valence_spin_splitting_coefficient_α_eV_Å": 0, "conduction_spin_splitting_meV": 0, "conduction_spin_splitting_coefficient_α_eV_Å": 0}, "structure": {"cell": {"a": 6.292, "b": 10.405, "c": 8.268, "beta": 98.48}, "sites": [["Rb", "4e", 0.2137, 0.2026, 0.0214], ["Rb", "4e", 0.2675, 0.5844, 0.1642], ["C", "4e", 0.1889, 0.5561, 0.775], ["C", "4e", 0.333, 0.6089, 0.6572], ["O", "4e", 0.0395, 0.6282, 0.8061], ["O", "4e", 0.2328, 0.054, 0.3354], ["O", "4e", 0.2666, 0.6015, 0.5065], ["O", "4e", 0.493, 0.1588, 0.7766]], "relaxed_in": "r²SCAN", "starting_structure": "a calculated one from the Materials Project"}, "ground_state": {"method": "r²SCAN", "program": "dft", "energy_above_hull_meV_per_atom": 31, "magnetic_order": "none"}, "notes_on_the_results": {"notes": ["Without the coupling, neither edge is a threefold level that lies clear of the other bands, so no split-off energy is given."]}, "run_times": {"this_property": ["r²SCAN+SOC single point with band energies (32 atoms, 20 k-points, with a search for the band edges over many further k-points): 33 s on 16 vCPUs (AMD EPYC)."]}}